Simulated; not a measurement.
{"material": "Ta(110) on ZrO₂(100) (polar orthorhombic hafnia structure)", "family": "metal films on oxides and halides", "design": {"metal": "Ta(110)", "substrate": "o-ZrO2(100)"}, "interface": "Ta(110) on ZrO₂(100) (polar orthorhombic hafnia structure)", "metal_structure": "bcc", "model": "A clean film on a clean face, at 0 K. It is strained to a common cell with at least six of its atoms to a layer, and never to a smaller one or a multiple of that, even where the two lattices match, so it usually meets the face at many different sites. The work of adhesion is the work to part them, or twice the metal's surface energy if that is less. The contact angle follows from it by the Young–Dupré equation.", "method": "r²SCAN+rVV10 with PAW at 450 eV, in the DFT code. The learned potential PET-MAD searched for the face's reconstruction and the film's placing, and DFT relaxed the lowest that it found, with the ceramic's lower half held and the film's outer layers rigid. There is no dipole correction. Each material's crystal and surface energy, and an insulator's band edges, were calculated once beforehand, and aren't among this design's timed runs.", "check_against_measurements": {"summary": "The work of adhesion was compared with published wetting, mostly read at second hand (Harding 1970, Ogino 1973, Li 1992, Gladkikh 2015, and others). Nearly all is of liquid drops, whose works were divided by 0.78, the median ratio of the liquids' measured tensions to the calculated surface energies. On 46 pairs, changes were 0.73 J/m² off, against 0.84 for predicting none, but changes of substrate alone were no better than predicting none, and Fe, Co and Ni on silica came out about 1 J/m² too low. So the least change is supported only for a change of metal. A single contact angle, fitted to all pairs, does better, at 0.60. Pairs that reacted in the laboratory were left out, though some are allowed here, such as Ti on MgO. The angle was not scored, and the height and the barrier are unchecked. Three pairs that were found later, on Y₂O₃ and BaTiO₃, were missed by 0.4 to 0.6 J/m², and leave those figures nearly as they are. Only 16 of the listed crystals were compared, so the rest are unchecked, as are films of Sb, Bi and compounds.", "properties": {"work of adhesion": {"bar": "missed, with an error in a change of 0.73 J/m² where at most 0.45 was allowed, and 73% of signs right where 80% were needed", "least_change_taken_as_resolved": "0.8 J/m²"}}, "failed": {"a work of adhesion's change between two substrates": "an error in a change of 0.68 J/m², against a bar of 0.45 and 0.60 for predicting no change"}}, "work_of_adhesion_J_per_m2": 2.67, "work_to_part_J_per_m2": 2.67, "work_to_part_before_sides_relax_J_per_m2": 4.01, "work_to_part_by_PET_MAD_J_per_m2": 2.26, "given_back_as_sides_relax_J_per_m2": {"film": 0.24, "ceramic": 1.1}, "contact_angle_degrees": 94, "metal_surface_energy_J_per_m2": 2.86, "ceramic_surface_energy_mean_of_both_faces_J_per_m2": 1.82, "first_layer_above_highest_ceramic_atom_angstrom": 1.35, "first_layer_to_nearest_ceramic_atom": {"Ta–O": {"least_angstrom": 2.01, "mean_angstrom": 2.18, "film_atoms": 10, "film_atoms_near_the_least": 9, "near_means_within_angstrom": 0.35}, "Ta–Zr": {"least_angstrom": 2.89, "mean_angstrom": 3.1, "film_atoms": 10, "film_atoms_near_the_least": 7, "near_means_within_angstrom": 0.35}}, "in_the_top_angstrom_of_a_cell_of_the_bare_face": "2 O and 1 Zr", "area_angstrom2": 77.2, "film_principal_strains": [0.0641, -0.0552], "angle_as_laid_between_film_shortest_in_plane_bond_and_face_shortest_repeat_degrees": 0.0, "k_mesh": [4, 3, 1], "electron_barrier_with_HSE06_edges_eV": 1.28, "ceramic_HSE06_gap_on_its_mesh_eV": 5.52, "barrier_range_over_the_middle_atoms_eV": 0.3, "barrier_definition": "The bulk's HSE06 conduction edge, lined up on the electrostatic potential at the slab's middle atoms, less the slab's r²SCAN+rVV10 Fermi level. The range is the span of those atoms' line-ups. That span is between single sites of a thin, relaxed slab, and isn't the mean's error. In 173 test designs the innermost atoms alone moved the mean by at most about 0.25 eV.", "bulk_HSE06_and_r2SCAN_edges_seconds_on_16_CPUs": 137, "crystals": ["ZrO₂ is indexed in Pca21, with a = 5.271 Å, b = 5.061 Å, c = 5.084 Å, as DFT relaxed it. It started from the Materials Project's entry mp-556605, which PET-MAD relaxed first."], "structure_relaxed_by_PET_MAD": {"cell_angstrom": [[5.061, 5.084, 0.0], [-10.123, 5.084, 0.0], [0.0, 0.0, 29.758]], "elements": ["O", "O", "O", "O", "O", "O", "Zr", "Zr", "Zr", "Zr", "Zr", "Zr", "O", "O", "O", "O", "O", "O", "O", "O", "O", "O", "O", "O", "Zr", "Zr", "Zr", "Zr", "Zr", "Zr", "O", "O", "O", "O", "O", "O", "O", "O", "O", "O", "O", "O", "Zr", "Zr", "Zr", "Zr", "Zr", "Zr", "O", "O", "O", "O", "O", "O", "O", "O", "O", "O", "O", "O", "Zr", "Zr", "Zr", "Zr", "Zr", "Zr", "O", "O", "O", "O", "O", "O", "Ta", "Ta", "Ta", "Ta", "Ta", "Ta", "Ta", "Ta", "Ta", "Ta", "Ta", "Ta", "Ta", "Ta", "Ta", "Ta", "Ta", "Ta", "Ta", "Ta", "Ta", "Ta", "Ta", "Ta", "Ta", "Ta", "Ta", "Ta", "Ta", "Ta", "Ta", "Ta", "Ta", "Ta", "Ta", "Ta", "Ta", "Ta", "Ta", "Ta"], "positions_angstrom": [[0.03, 6.371, 5.5], [-5.031, 6.371, 5.5], [0.03, 1.287, 5.5], [-7.622, 4.002, 5.714], [2.5, 4.002, 5.714], [-2.561, 4.002, 5.714], [-3.847, 7.648, 6.45], [1.214, 2.564, 6.45], [-3.847, 2.564, 6.45], [-6.284, 5.182, 6.616], [3.838, 5.182, 6.616], [-1.223, 5.182, 6.616], [-2.308, 6.746, 7.29], [-7.37, 6.746, 7.29], [-2.308, 1.661, 7.29], [-4.948, 8.94, 7.591], [0.113, 3.856, 7.591], [-4.948, 3.856, 7.591], [-4.946, 6.406, 8.09], [0.116, 1.322, 8.09], [0.116, 6.406, 8.09], [-7.329, 4.3, 8.458], [2.794, 4.3, 8.458], [-2.267, 4.3, 8.458], [-1.218, 7.666, 9.055], [-6.279, 7.666, 9.055], [-1.218, 2.582, 9.055], [-8.959, 5.119, 9.337], [1.164, 5.119, 9.337], [-3.898, 5.119, 9.337], [-2.884, 6.916, 9.902], [-7.946, 6.916, 9.902], [-2.884, 1.831, 9.902], [-5.254, 3.814, 10.425], [-5.254, 8.898, 10.425], [-0.193, 3.814, 10.425], [-0.193, 6.356, 10.615], [-5.254, 6.356, 10.615], [-0.193, 1.271, 10.615], [-7.93, 4.352, 11.2], [2.169, 4.358, 11.156], [-2.86, 4.373, 11.159], [-3.878, 7.625, 11.669], [1.169, 2.536, 11.644], [-3.912, 2.555, 11.637], [-6.228, 5.122, 11.984], [3.879, 5.075, 11.968], [-1.186, 5.113, 11.976], [-2.208, 6.867, 12.642], [-7.277, 6.898, 12.525], [-2.269, 1.793, 12.565], [-4.886, 8.906, 13.058], [0.109, 3.776, 13.034], [-4.848, 3.86, 13.002], [-4.921, 6.432, 13.306], [0.072, 1.247, 13.316], [0.247, 6.345, 13.327], [-7.097, 4.474, 13.919], [2.865, 4.394, 13.784], [-2.174, 4.338, 13.86], [-0.976, 7.751, 14.326], [-6.335, 7.694, 14.328], [-1.312, 2.527, 14.23], [-8.878, 5.077, 14.546], [1.101, 4.898, 14.601], [-3.711, 5.42, 14.603], [-2.789, 7.184, 15.143], [-8.174, 7.01, 14.93], [-2.546, 1.359, 15.639], [-4.632, 3.846, 15.726], [-5.251, 8.957, 15.806], [-0.069, 3.436, 15.722], [-1.206, 2.2, 17.275], [-0.298, 4.757, 17.33], [-3.292, 4.626, 17.459], [-6.207, 4.676, 17.086], [0.827, 7.157, 17.042], [-2.292, 7.127, 17.097], [-5.339, 7.257, 17.267], [-8.323, 7.263, 16.903], [-4.142, 9.826, 17.427], [2.924, 4.738, 17.176], [-0.22, 0.897, 19.579], [0.826, 3.43, 19.539], [-2.214, 3.407, 19.608], [-5.29, 3.426, 19.503], [1.79, 5.949, 19.504], [-1.253, 5.975, 19.623], [-4.287, 5.96, 19.586], [-7.276, 5.959, 19.503], [-3.216, 8.494, 19.587], [-6.297, 8.518, 19.537], [-1.226, 2.154, 21.927], [-0.214, 4.696, 21.927], [-3.25, 4.696, 21.927], [-6.287, 4.696, 21.927], [0.799, 7.238, 21.927], [-2.238, 7.238, 21.927], [-5.275, 7.238, 21.927], [-8.312, 7.238, 21.927], [-4.263, 9.78, 21.927], [2.823, 4.696, 21.927], [-0.214, 0.883, 24.258], [0.799, 3.425, 24.258], [-2.238, 3.425, 24.258], [-5.275, 3.425, 24.258], [1.811, 5.967, 24.258], [-1.226, 5.967, 24.258], [-4.263, 5.967, 24.258], [-7.3, 5.967, 24.258], [-3.25, 8.509, 24.258], [-6.287, 8.509, 24.258]]}, "structure_relaxed_by_DFT": {"cell_angstrom": [[5.061, 5.084, 0.0], [-10.123, 5.084, 0.0], [0.0, 0.0, 29.758]], "elements": ["O", "O", "O", "O", "O", "O", "Zr", "Zr", "Zr", "Zr", "Zr", "Zr", "O", "O", "O", "O", "O", "O", "O", "O", "O", "O", "O", "O", "Zr", "Zr", "Zr", "Zr", "Zr", "Zr", "O", "O", "O", "O", "O", "O", "O", "O", "O", "O", "O", "O", "Zr", "Zr", "Zr", "Zr", "Zr", "Zr", "O", "O", "O", "O", "O", "O", "O", "O", "O", "O", "O", "O", "Zr", "Zr", "Zr", "Zr", "Zr", "Zr", "O", "O", "O", "O", "O", "O", "Ta", "Ta", "Ta", "Ta", "Ta", "Ta", "Ta", "Ta", "Ta", "Ta", "Ta", "Ta", "Ta", "Ta", "Ta", "Ta", "Ta", "Ta", "Ta", "Ta", "Ta", "Ta", "Ta", "Ta", "Ta", "Ta", "Ta", "Ta", "Ta", "Ta", "Ta", "Ta", "Ta", "Ta", "Ta", "Ta", "Ta", "Ta", "Ta", "Ta"], "positions_angstrom": [[0.03, 6.371, 5.5], [-5.031, 6.371, 5.5], [0.03, 1.287, 5.5], [-7.622, 4.002, 5.714], [2.5, 4.002, 5.714], [-2.561, 4.002, 5.714], [-3.847, 7.648, 6.45], [1.214, 2.564, 6.45], [-3.847, 2.564, 6.45], [-6.284, 5.182, 6.616], [3.838, 5.182, 6.616], [-1.223, 5.182, 6.616], [-2.308, 6.746, 7.29], [-7.37, 6.746, 7.29], [-2.308, 1.661, 7.29], [-4.948, 8.94, 7.591], [0.113, 3.856, 7.591], [-4.948, 3.856, 7.591], [-4.946, 6.406, 8.09], [0.116, 1.322, 8.09], [0.116, 6.406, 8.09], [-7.329, 4.3, 8.458], [2.794, 4.3, 8.458], [-2.267, 4.3, 8.458], [-1.218, 7.666, 9.055], [-6.279, 7.666, 9.055], [-1.218, 2.582, 9.055], [-8.959, 5.119, 9.337], [1.164, 5.119, 9.337], [-3.898, 5.119, 9.337], [-2.884, 6.916, 9.902], [-7.946, 6.916, 9.902], [-2.884, 1.831, 9.902], [-5.254, 3.814, 10.425], [-5.254, 8.898, 10.425], [-0.193, 3.814, 10.425], [-0.193, 6.356, 10.615], [-5.254, 6.356, 10.615], [-0.193, 1.271, 10.615], [-7.935, 4.364, 11.164], [2.162, 4.374, 11.135], [-2.861, 4.379, 11.128], [-3.888, 7.632, 11.688], [1.155, 2.546, 11.677], [-3.92, 2.563, 11.669], [-6.243, 5.135, 12.001], [3.865, 5.091, 11.989], [-1.196, 5.121, 12.0], [-2.222, 6.874, 12.611], [-7.278, 6.918, 12.484], [-2.275, 1.811, 12.564], [-4.88, 8.922, 13.03], [0.124, 3.801, 13.027], [-4.823, 3.893, 13.002], [-4.934, 6.452, 13.298], [0.066, 1.266, 13.313], [0.226, 6.373, 13.346], [-7.093, 4.493, 13.889], [2.893, 4.436, 13.792], [-2.163, 4.352, 13.831], [-0.974, 7.792, 14.365], [-6.34, 7.711, 14.343], [-1.304, 2.547, 14.266], [-8.892, 5.064, 14.534], [1.124, 4.941, 14.623], [-3.72, 5.42, 14.575], [-2.806, 7.197, 15.106], [-8.143, 6.965, 14.88], [-2.592, 1.369, 15.639], [-4.608, 3.824, 15.729], [-5.246, 8.935, 15.813], [0.021, 3.375, 15.708], [-1.234, 2.171, 17.22], [-0.372, 4.722, 17.263], [-3.321, 4.596, 17.371], [-6.272, 4.656, 17.077], [0.791, 7.118, 17.02], [-2.287, 7.074, 17.067], [-5.304, 7.217, 17.219], [-8.356, 7.268, 16.851], [-4.165, 9.854, 17.391], [2.926, 4.675, 17.146], [-0.272, 0.88, 19.525], [0.783, 3.405, 19.468], [-2.246, 3.384, 19.543], [-5.322, 3.386, 19.463], [1.761, 5.914, 19.458], [-1.271, 5.947, 19.558], [-4.316, 5.932, 19.53], [-7.318, 5.906, 19.433], [-3.252, 8.446, 19.519], [-6.343, 8.484, 19.481], [-1.266, 2.119, 21.838], [-0.254, 4.661, 21.838], [-3.291, 4.661, 21.838], [-6.327, 4.661, 21.838], [0.758, 7.203, 21.838], [-2.278, 7.203, 21.838], [-5.315, 7.203, 21.838], [-8.352, 7.203, 21.838], [-4.303, 9.745, 21.838], [2.783, 4.661, 21.838], [-0.254, 0.848, 24.169], [0.758, 3.39, 24.169], [-2.278, 3.39, 24.169], [-5.315, 3.39, 24.169], [1.771, 5.932, 24.169], [-1.266, 5.932, 24.169], [-4.303, 5.932, 24.169], [-7.34, 5.932, 24.169], [-3.291, 8.474, 24.169], [-6.327, 8.474, 24.169]]}, "notes_on_the_results": {"warnings": ["The ceramic's top, from which the height is taken, is at its highest O, and 0.28 Å above the bare face's. Of the atoms in its outer 1 Å, 4 of 6 O have risen by 0.18 to 0.32 Å and 2 of 6 O have sunk by 0.21 to 0.44 Å. The rest have kept their heights within 0.1 Å."]}, "run_times": ["search of a film's placings with PET-MAD (112 atoms): 121 s on 16 vCPUs (AMD EPYC).", "r²SCAN+rVV10 relaxation of a slab, 5 runs (40 to 112 atoms): 44 to 568 s each on 16 vCPUs (AMD EPYC).", "r²SCAN+rVV10 levels of a slab (112 atoms): 79 s on 16 vCPUs (AMD EPYC)."]}